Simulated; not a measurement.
{"formula": "Na3Y3TcO8", "space_group": "R-3m", "property": "effective masses", "method": {"name": "r²SCAN without spin–orbit coupling or phonons, as the bare bands' conductivity masses, averaged over each edge's carriers at 300 K", "program": "The DFT code and BoltzTraP2 26.3.1"}, "notes": ["A carrier's mass is the harmonic mean over directions.", "The distance to the next band is the least at one k-point, among the states within 0.1 eV of the edge.", "The masses are averaged over magnetic domains.", "The moments are held in their order, which a real crystal may have lost at 300 K. Another order, even of nearly the same energy, can halve or double a heavy mass.", "The remaining notes are on the crystal's structure and ground state.", "r²SCAN can choose the wrong magnetic order, or give one to a crystal that really has none."], "caution": "Some of these results are doubtful; see the notes after them.", "structure": {"cell": {"a": 6.666, "c": 16.382}, "sites": [["Na", "9d", 0.5, 0, 0.5], ["Y", "9e", 0.5, 0, 0], ["Tc", "3a", 0, 0, 0], ["O", "6c", 0, 0, 0.2628], ["O", "18h", 0.1518, 0.8482, 0.0665]], "relaxed_in": "r²SCAN", "starting_structure": "a calculated one from the Alexandria database"}, "values": {"electron_mass_mₑ": 4.6, "electron_masses_by_direction_mₑ": {"in the ab plane": 3.7, "along c": 9.6}, "electron_density_of_states_mass_mₑ": 5.2, "effective_density_of_conduction_states_at_300_K_per_cm3": 3e+20, "distance_to_the_next_conduction_band_of_its_spin_eV": 0.07, "hole_mass_mₑ": 3.1, "hole_masses_by_direction_mₑ": {"in the ab plane": 2.5, "along c": 6.5}, "hole_density_of_states_mass_mₑ": 4.2, "effective_density_of_valence_states_at_300_K_per_cm3": 2.2e+20, "distance_to_the_next_valence_band_of_its_spin_eV": 0.09}, "ground_state": {"method": "r²SCAN", "program": "dft", "energy_above_hull_meV_per_atom": 59, "magnetic_order": "antiferromagnetic"}, "notes_on_the_results": {"notes": ["The magnetic cell is twice as large as the crystal's primitive cell. That folds the bands, so the next band can be the same one, brought from another wavevector.", "The remaining notes are on the crystal's structure and ground state.", "Without a U, the gap in r²SCAN of a compound with moments on an open d shell can be several times too narrow."], "on_the_method": {"known_error": "We have no test on magnets or on bands as narrow as its electrons' and holes', whose masses depend strongly on the functional, and whose real carriers often hop as small polarons."}}, "run_times": {"this_property": ["r²SCAN single point with band energies, 5 runs (30 atoms, 108 k-points, spin-polarised): from 77 s (bands at 42 k-points) to 2.4 min (bands at 255 k-points) on 16 vCPUs (Intel Xeon), summing to 8.7 min.", "BoltzTraP2, band interpolation and Boltzmann transport (30 atoms, 12 bands, 531 irreducible k-points): 7 s on 4 vCPUs (AMD EPYC).", "Together these used 2.3 vCPU-hours."]}}